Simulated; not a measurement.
{"step": "CO* → C* + O*", "covered_by": "O*, 18 in the cell, or 11.7 a nm²", "face": "NbSi₂(10-12)", "about": "Part of a network of reactions for the thermal atomic layer deposition of NbSi2 on itself. The slab was cut from the crystal at rev-vdW-DF2's lattice (a = 4.810, c = 6.607 Å), and is 7.6 Å thick, with its lowest 52% of atoms held and Si outermost. In rev-vdW-DF2 it had the lowest surface energy, by only 1 to 3%, of 24 endings of 6 low-index faces that aren't polar, each in its smallest cell, at chemical potentials midway between those of the film's equilibria with its two neighbouring solids. In rev-vdW-DF2's tests of this slab with Cl, CO and an adatom, a finer k-mesh than the energies' moved an energy of adsorption by up to 0.006 eV (0.5%), a wider cell (where the site was the same) by 0.01 eV (1.0%), and more held layers by 0.03 eV (2.5%), where the percentages are of those energies' mean size.", "method": "Plane-wave PAW DFT in our DFT code. rev-vdW-DF2 made the structures and vibrations, from starts that learned potentials proposed, and r²SCAN+rVV10, optB88-vdW and RPBE are single points on those structures. optB88-vdW is close kin to rev-vdW-DF2, so their agreement shows little. RPBE has no dispersion, so it binds large fragments too weakly, to the slab and to each other. A star marks what is adsorbed. Energies are electronic, with no zero-point energy unless they say so. PET-MAD ran with D3 dispersion. The slab is Nb27Si60, with its lowest 45 atoms held, in a cell of 1.53 nm² by 22.5 Å, with a dipole correction. Its k-mesh is 2×2 shifted for structures and 3×3 shifted for energies, which are extrapolated from a Gaussian smearing of 0.2 eV. Each energy had a search for lower electronic states. rev-vdW-DF2's also tested for a magnet, and the other methods have spin only where it found one. In a bond or a structure the slab's atoms are marked (s) and the layer's (l), and z is from the slab's highest atom under the layer alone. Atoms count as bonded within 1.22 times the sum of their covalent radii plus 0.1 Å, and hollows of different stacking aren't told apart. Wavenumbers are with the slab held still, so by the reduced mass the stretch of a bond to one of its atoms is too low, by up to about half where that atom is much the lighter. The layer is held still too, so the stretch of a heavy atom's bond to one of its light atoms can be several times too low. The layer's copies are spectators, and whatever the equation names is added to them. Every structure has that same count, which stay whole on the slab but are arranged anew, and its energy is taken against the layer alone, as its own search arranged it, which needn't be the lowest way. What is added can squeeze the spectators into the rest of a small cell, which can cost more than on a wide face at this coverage. Only a metal atom that is added, bare or in a complex, may bond to spectators, and not if one of its ligands is their like. Any other bond to one counts as another species, and so as another step. Whether such a layer would form, or last at a process's temperature, isn't tested here. Each reactant and product is at its lowest found, in a cell of its own with the whole layer.", "the_layer_alone_in_rev-vdW-DF2": {"copies_by_their_bonds": {"O to 2 Si": 6, "O to 2 Nb and 1 Si": 6, "O to 1 Nb and 1 Si": 3, "O to 1 Nb and 2 Si": 3}, "it_rebuilds_the_face": "It moves atoms of the slab by up to about 1.2 Å."}, "search": "The learned potential PET-MAD began 18 scans and 40 guesses with the bonds half made, tried tops in 64 further arrangements of the spectators, and refined the lowest. DFT tried 1 of its lowest paths, and a lower one may exist. Moves between sites, of the spectators too, are taken to be faster than the step.", "known_errors": ["Against 15 barriers of small molecules on Ru, Rh, Ir and NiAl, derived from measurements (three are those of functionals that match molecular beams, one of them RPBE), the mean absolute error was 0.41 eV (46% of the mean size) in rev-vdW-DF2, 0.50 (55%) in r²SCAN+rVV10, 0.35 (39%) in optB88-vdW and 0.16 (18%) in RPBE. On average rev-vdW-DF2 put the 7 from the gas 0.56 eV (77%) too low, the 5 splittings on the surface 0.29 eV (31%) too low and the 3 recombinations 0.28 eV (22%) too high. In rev-vdW-DF2, 29 differences between them of over 0.2 eV (0.87 on average) were 58% off, and 86% had the right sign. So rev-vdW-DF2 missed our pass mark (0.2 eV and 25%, with differences under 50% off and 85% right in sign). RPBE met it. Trends between faces are barely tested. No measured case had a halogen, a precursor or a large ligand, or was on Mo or a silicide.", "That check is of clean faces. Among spectators only two values were checked, water's binding among O on Ru and CO's barrier to burning among O on Rh (with 0.44 of a layer, against the measured 0.5), and the mean absolute error was 0.18 eV (20% of the mean size) in rev-vdW-DF2, 0.33 (37%) in r²SCAN+rVV10, 0.18 (21%) in optB88-vdW and 0.27 (30%) in RPBE. These are too few for a pass.", "A lower arrangement may exist. A fragment that is no step's reactant has seldom had such a start.", "Of 161 random states and tops on covered faces, a search twice as long from another seed found one lower by over 0.1 eV for 29 (18%), by 1.12 eV at most, and only a higher one for 25. It found one for 1 of the 2 that had none.", "In 14 random cases with no spin in the narrower cells, VASP's r²SCAN+rVV10 gave the saddles' heights over their two ends within 0.008 eV of this program's on average (1.0% of their mean size), and 0.04 eV at worst."], "outcome": "The top is a saddle that was converged on DFT's forces, with a negative curvature along its mode. DFT relaxations from its two sides gave the structures before and after it. Those could stop at 0.05 eV/Å, so either may be a shelf and no true minimum.", "top_above_the_reactants_eV": {"covered": {"rev-vdW-DF2": 0.34, "r²SCAN+rVV10": 0.16, "optB88-vdW": 0.32, "RPBE": 0.75, "range": "0.59 eV, 150% of their mean size (0.18 eV without RPBE)"}, "clean": {"rev-vdW-DF2": 1.04, "r²SCAN+rVV10": 1.14, "optB88-vdW": 1.02, "RPBE": 1.43}}, "top_above_the_free_molecule_eV": {"covered": {"rev-vdW-DF2": -0.98, "r²SCAN+rVV10": -1.32, "optB88-vdW": -0.95, "RPBE": -0.18, "range": "1.14 eV, 133% of their mean size (0.37 eV without RPBE)", "signs": "agree"}, "clean": {"rev-vdW-DF2": -0.37, "r²SCAN+rVV10": -0.32, "optB88-vdW": -0.35, "RPBE": 0.41}}, "top_above_the_products_eV": {"covered": {"rev-vdW-DF2": 1.19, "r²SCAN+rVV10": 1.31, "optB88-vdW": 1.31, "RPBE": 1.28, "range": "0.12 eV, 9% of their mean size (0.12 eV without RPBE)"}, "clean": {"rev-vdW-DF2": 2.07, "r²SCAN+rVV10": 2.2, "optB88-vdW": 2.17, "RPBE": 1.96}}, "reaction_energy_eV": {"covered": {"rev-vdW-DF2": -0.85, "r²SCAN+rVV10": -1.15, "optB88-vdW": -0.99, "RPBE": -0.53, "range": "0.62 eV, 70% of their mean size (0.30 eV without RPBE)", "signs": "agree"}, "clean": {"rev-vdW-DF2": -1.03, "r²SCAN+rVV10": -1.07, "optB88-vdW": -1.15, "RPBE": -0.53}}, "rise_of_the_top_from_the_clean_face_eV": {"rev-vdW-DF2": -0.61, "r²SCAN+rVV10": -1.0, "optB88-vdW": -0.6, "RPBE": -0.59, "range": "0.41 eV, 59% of their mean size (0.40 eV without RPBE)", "signs": "agree"}, "rates": {"about": "By transition-state theory, at kT/h over the highest in free energy of the top and the two sides, with no tunnelling, diffusion or count of equivalent paths. Where two fragments meet, a constant is per site, and is to be multiplied by both coverages. The adsorbate's atoms vibrate harmonically on a rigid slab, with imaginary modes and those under 50 cm⁻¹ raised to that, which understates the entropy of what is loosely bound. They leave out the layer's own vibrations and the entropy of its arrangements.", "°C": [200, 300, 400], "forward": {"rev-vdW-DF2_zero_point_change_to_the_top_eV": -0.05, "rev-vdW-DF2_prefactor_over_the_top_at_300_°C_per_s": "5.4e+11", "log10_rate_constant_per_s": {"rev-vdW-DF2": [8.6, 9.1, 9.5], "r²SCAN+rVV10": [10.6, 10.8, 10.9], "optB88-vdW": [8.8, 9.3, 9.7], "RPBE": [4.3, 5.6, 6.5], "range": [6.3, 5.2, 4.4], "range_without_RPBE": [2.0, 1.7, 1.4]}}, "backward": {"rev-vdW-DF2_zero_point_change_to_the_top_eV": -0.05, "rev-vdW-DF2_prefactor_over_the_top_at_300_°C_per_s": "1.0e+13", "log10_rate_constant_per_s": {"rev-vdW-DF2": [0.8, 3.0, 4.5], "r²SCAN+rVV10": [-0.4, 2.0, 3.6], "optB88-vdW": [-0.5, 1.9, 3.6], "RPBE": [-0.1, 2.2, 3.9], "range": [1.3, 1.1, 0.9], "range_without_RPBE": [1.3, 1.1, 0.9]}}, "from_the_gas": {"about": "Of an ideal gas that is trapped at every collision, and then either leaves or takes this step, on 15 sites a nm². It assumes a free way to where the path begins, which may be a ready hole in the layer, so the real chance may be orders of magnitude lower.", "collisions_per_site_and_s_at_10_Pa": [15000.0, 14000.0, 13000.0], "log10_chance_per_collision_if_the_way_in_is_free": {"rev-vdW-DF2": [0.0, 0.0, 0.0], "r²SCAN+rVV10": [0.0, 0.0, 0.0], "optB88-vdW": [0.0, 0.0, 0.0], "RPBE": [-2.4, -2.7, -2.8], "range": [2.4, 2.7, 2.8], "range_without_RPBE": [0.0, 0.0, 0.0]}}}, "in_rev-vdW-DF2": {"apart": {"CO*": "C to 1 Nb", "C*": "C to 1 Nb and 2 Si", "O*": "O to 2 Si"}, "along_the_path": {"before": {"eV_against_the_top_on_the_structures_mesh": -0.22, "parting_C1–O2_Å": 1.46, "bonded": "C to 2 Nb and 2 Si; O to 1 Nb and 1 Si"}, "top": {"eV_against_the_top_on_the_structures_mesh": 0.0, "parting_C1–O2_Å": 1.8, "bonded": "C to 2 Nb and 2 Si; O to 1 Nb and 1 Si"}, "after": {"eV_against_the_top_on_the_structures_mesh": -1.01, "parting_C1–O2_Å": 2.75, "bonded": "C to 2 Nb and 2 Si; O to 1 Nb and 1 Si"}}, "at_the_top": {"bonds_to_the_slab_Å": {"C1–Si(s)": [1.86, 1.87], "C1–Nb(s)": [2.36, 2.37], "O2–Si(s)": [1.68], "O2–Nb(s)": [2.24]}, "bader_charge_e": -2.81, "bader_charges_e": {"C1": -1.59, "O2": -1.22}, "work_function_eV": {"the_layer_alone": 5.6, "with_it": 5.67}, "wavenumbers_cm-1": "457i 302 399 500 593 711", "to_the_nearest_spectators_Å": ["O2–O(l) 2.72", "O2–O(l) 2.73", "C1–O(l) 3.20"], "structure_Å": "C1 0.00 0.00 -0.45; O2 -0.32 -1.51 0.49; Si(s) 0.51 -0.60 -2.15; Nb(s) -1.88 -1.28 -1.10; Nb(s) 1.22 1.92 -1.08; Si(s) -1.38 1.22 -0.21; Si(s) 0.16 -3.00 -0.10; O(l) -0.46 -4.20 0.85; O(l) 1.82 -3.07 -0.12; O(l) -1.55 2.44 0.93"}}, "doubts": ["The barrier to getting through the layer from the gas has no estimate here, and may be what limits this step."], "notes_on_the_results": {"doubts": ["CO*, with the layer, moves an atom of the slab by about 1.29 Å, so it doesn't simply lie on the face as that was cut.", "C*, with the layer, moves an atom of the slab by about 1.31 Å, so it doesn't simply lie on the face as that was cut.", "O*, with the layer, moves an atom of the slab by about 1.23 Å, so it doesn't simply lie on the face as that was cut.", "O* on the clean face moves an atom of the slab by 0.78 Å, so it doesn't simply lie on the face as that was cut.", "The top, with the layer, moves an atom of the slab by about 1.45 Å, so it doesn't simply lie on the face as that was cut."]}, "run_times": ["a search for a fragment's layers with the learned potential PET-MAD (123 atoms): 10,681 s on 16 vCPUs (AMD EPYC).", "anneals by molecular dynamics, and relaxations with a learned potential, and not DFT (105 atoms): 36 s on one shared H100.", "relaxations with a learned potential, and not DFT (105 atoms): 2 s on one shared H100.", "rev-vdW-DF2 relaxation of a slab in our DFT code, 4 runs (105 atoms): 90 to 187 s each on 16 vCPUs (AMD EPYC, Intel Xeon).", "rev-vdW-DF2 single point on a slab in our DFT code, with a search for lower electronic states, 3 runs (105 to 107 atoms): 21 to 386 s each on 16 vCPUs (AMD EPYC).", "a search for a fragment's poses with the learned potential PET-MAD (89 atoms): 279 s on 16 vCPUs (Intel Xeon).", "a search for a step's saddles with the learned potential PET-MAD, 2 runs (89 to 107 atoms): 766 to 2,031 s each on 16 vCPUs (AMD EPYC).", "a search for a fragment's poses among spectators with the learned potential PET-MAD (107 atoms): 1,703 s on 16 vCPUs (Intel Xeon).", "rev-vdW-DF2 search for a saddle and its ends in our DFT code, with the learned potential PET-MAD choosing the steps (107 atoms): 771 s on 16 vCPUs (Intel Xeon).", "r²SCAN+rVV10 single point on a slab in our DFT code, with a search for lower electronic states, 2 runs (105 to 107 atoms): 190 to 453 s each on 16 vCPUs (AMD EPYC, Intel Xeon).", "optB88-vdW single point on a slab in our DFT code, with a search for lower electronic states, 2 runs (105 to 107 atoms): 57 to 99 s each on 16 vCPUs (AMD EPYC, Intel Xeon).", "RPBE single point on a slab in our DFT code, with a search for lower electronic states, 2 runs (105 to 107 atoms): 39 to 59 s each on 16 vCPUs (AMD EPYC).", "rev-vdW-DF2 force constants of an adsorbate by finite differences in our DFT code (107 atoms): 222 s on 16 vCPUs (AMD EPYC)."]}